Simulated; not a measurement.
{"formula": "Ta2MnFe5B2", "space_group": "P4/mbm", "property": "magnetic moments under pressure", "method": {"name": "r²SCAN, from cells of slightly less and more volume with the shape and atoms relaxed, at 0 K", "program": "dft", "known_error": "In our tests of r²SCAN on three strongly magnetic metals, the net moment's fall with pressure was within 12% of the measured one in two of them, but three times too small in YFe₂, and in 29 crystals whose d ln m/d ln V was 1 or more, another meta-GGA found no magnetic order in half, and typically differed by a factor of two in the rest."}, "notes": ["The values leave out spin–orbit coupling.", "The remaining notes are on the crystal's structure and ground state.", "r²SCAN puts the magnetic metals Cr, Fe and Co too low in energy beside many of their compounds, so one that has been made can seem unstable, most of all where that element is among its competing phases.", "r²SCAN can give a metal moments that are too large, or that the real one lacks, and can choose the wrong order."], "values": {"log_moment_slope_with_log_volume": 4.05, "hydrostatic_bulk_modulus_GPa": 199}, "structure": {"cell": {"a": 8.501, "c": 3.023}, "sites": [["Ta", "4g", 0.1765, 0.6765, 0], ["Mn", "2a", 0, 0, 0], ["Fe", "2c", 0, 0.5, 0.5], ["Fe", "8j", 0.0669, 0.2179, 0.5], ["B", "4g", 0.3793, 0.8793, 0]], "relaxed_in": "r²SCAN", "starting_structure": "a calculated one from the Alexandria database"}, "ground_state": {"method": "r²SCAN", "program": "dft", "energy_above_hull_meV_per_atom": 149, "magnetic_order": "antiferromagnetic"}, "notes_on_the_results": {"notes": ["With 2% less and more volume (steps of 0.02 in ln V), and the shape and atoms relaxed, in the same magnetic order, the pressure changes by +4.32 and −3.65 GPa, which is a bulk modulus of 199 GPa. Each 1% of volume changes a by 0.26% and c by 0.48%.", "The integral of the spin density's size, which is 1.05 μB per atom, changes by −7.70% when squeezed and by +8.49% when stretched, so d ln m/d ln V is 4.05."]}, "run_times": {"this_property": ["r²SCAN relaxation in a fixed cell, 6 runs (20 atoms, 400 k-points, spin-polarised): from 2.0 min to 5.3 min (both of those: 4 steps) on 16 vCPUs (Intel Xeon), summing to 23 min."]}}